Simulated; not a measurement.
{"material": "amorphous Al₀.₅Mg₀.₅O₀.₉₁N₀.₂₃ on monolayer WS₂", "family": "amorphous insulators on monolayer channels", "design": {"channel": "WS2", "host": "Mg", "guest": "Al", "share": 0.5, "nitrogen": 0.2}, "what": "one cell of amorphous Al₀.₅Mg₀.₅O₀.₉₁N₀.₂₃", "formula": "Al30Mg30N14O54", "method": "Quenched from the melt with the learned potential PET-MAD, which also gave the vibrations, and relaxed with its cell in r²SCAN (our DFT code). The gap with vibrations is from one snapshot, so its difference from the gap at rest is noisy. A gap is at Γ. It passes over one filled level for every 20 anions, and up to as many empty ones that are spread over fewer than ten atoms. The optical permittivity is from r²SCAN in VASP.", "check_against_measurements": {"summary": "This method failed its check, against 20 barriers for holes by photoemission on MoS₂ and WS₂ of one or more layers. A change of insulator was 1.31 eV off (root mean square), where 0.5 was allowed and predicting no change gives 1.28. The values were 1.0 eV off, and the worst, one each of TiO₂ and ZnO, 2.5 eV. Three changes of channel on silica were 0.95 eV off, against 0.57. Six conduction edges by internal photoemission were from 0.4 eV too low to 1.4 eV too high. These figures are from before hydrogen was tethered to the anions in the melt. The channel's gap, which the barrier for electrons subtracts, is unchecked, as are the density, the permittivity and the bonds.", "properties": {}}, "caveats": ["By our own rule, a cell is partly crystallised if its cations' strongest Bragg peak is over half a perfect crystal's. Glassy ones have 0.15 to 0.4 of it, and some lie between.", "The hybrid's gaps of these glasses can miss those of real films by about 2 eV either way. Silica's is 9.9 eV against a measured 8.9 (Afanas'ev and Stesmans, 2000)."], "quench_ps": 14.1, "partly_crystallised": false, "density_g_cm3": 2.925, "optical_permittivity_zz": 3.122, "gap_ev": {"r2scan": 3.026, "hse06": 3.84, "dielectric_dependent_pbe0": 5.154, "dielectric_dependent_pbe0_with_vibrations": 4.953}, "cations": {"Al": {"anions_around": 4.167, "median_bond_angstrom": 1.816}, "Mg": {"anions_around": 4.7, "median_bond_angstrom": 2.071}}, "largest_force_left_ev_angstrom": 0.053, "structure_from_learned_potential": {"lattice_angstrom": [[11.416, 0.0, 0.0], [0.0, 11.416, 0.0], [0.0, 0.0, 11.416]], "sites_fractional": [["O", 0.1216, 0.698, 0.3436], ["O", 0.2624, 0.4878, 0.4737], ["Al", 0.6271, 0.3949, 0.5567], ["O", 0.8252, 0.8067, 0.0488], ["O", 0.0892, 0.082, 0.659], ["Al", 0.1281, 0.8797, 0.9397], ["O", 0.3102, 0.8544, 0.282], ["Mg", 0.1675, 0.863, 0.4028], ["O", 0.8547, 0.4489, 0.4134], ["Al", 0.6173, 0.9495, 0.5025], ["O", 0.4414, 0.5181, 0.3296], ["Al", 0.1428, 0.2836, 0.1602], ["O", 0.5041, 0.5963, 0.0982], ["Al", 0.8074, 0.764, 0.6074], ["O", 0.6048, 0.1685, 0.7492], ["Al", 0.982, 0.5874, 0.9671], ["O", 0.8903, 0.4678, 0.9998], ["Mg", 0.6607, 0.5085, 0.0409], ["Al", 0.926, 0.9388, 0.328], ["O", 0.6137, 0.138, 0.2244], ["Al", 0.3674, 0.6557, 0.0546], ["Al", 0.9076, 0.7447, 0.162], ["Al", 0.1351, 0.072, 0.8084], ["Al", 0.3508, 0.8427, 0.8594], ["O", 0.6746, 0.6584, 0.9424], ["N", 0.5008, 0.9749, 0.3904], ["Al", 0.5635, 0.258, 0.8707], ["O", 0.7469, 0.3156, 0.6119], ["N", 0.9445, 0.0979, 0.3552], ["Mg", 0.9853, 0.5809, 0.7254], ["Al", 0.4857, 0.1759, 0.1362], ["N", 0.5698, 0.7557, 0.2722], ["O", 0.032, 0.2325, 0.0628], ["O", 0.3975, 0.24, 0.3841], ["O", 0.5416, 0.157, 0.9901], ["N", 0.4026, 0.8101, 0.0205], ["Mg", 0.3707, 0.3934, 0.0166], ["O", 0.4768, 0.9411, 0.8432], ["Mg", 0.9523, 0.6136, 0.3912], ["Al", 0.7704, 0.954, 0.0269], ["Mg", 0.8083, 0.1287, 0.2399], ["Mg", 0.4292, 0.5382, 0.5056], ["N", 0.6057, 0.3534, 0.4046], ["Mg", 0.0907, 0.3365, 0.9202], ["Mg", 0.9276, 0.3686, 0.1304], ["Mg", 0.494, 0.9911, 0.9968], ["Al", 0.1889, 0.4847, 0.6125], ["N", 0.6997, 0.8052, 0.497], ["O", 0.9133, 0.6551, 0.5651], ["O", 0.8431, 0.0816, 0.6847], ["O", 0.2896, 0.5206, 0.7253], ["O", 0.7956, 0.3042, 0.217], ["O", 0.2603, 0.6405, 0.1676], ["Mg", 0.044, 0.7817, 0.5877], ["Al", 0.1013, 0.1302, 0.3611], ["Mg", 0.5643, 0.1663, 0.3998], ["O", 0.9929, 0.885, 0.4564], ["O", 0.1844, 0.2182, 0.8314], ["O", 0.1973, 0.1696, 0.2447], ["O", 0.3442, 0.1179, 0.6753], ["Mg", 0.081, 0.2603, 0.6406], ["N", 0.0116, 0.9997, 0.8924], ["Mg", 0.6845, 0.5646, 0.7716], ["O", 0.8367, 0.6945, 0.29], ["Mg", 0.4862, 0.0479, 0.7117], ["Al", 0.1277, 0.7496, 0.1868], ["Mg", 0.1403, 0.5156, 0.1455], ["N", 0.0261, 0.6525, 0.1043], ["Mg", 0.4402, 0.4859, 0.7786], ["Mg", 0.2359, 0.0245, 0.5848], ["N", 0.062, 0.396, 0.2434], ["Al", 0.7183, 0.7804, 0.3412], ["O", 0.3448, 0.5557, 0.9371], ["O", 0.0391, 0.433, 0.6269], ["O", 0.4005, 0.0375, 0.1443], ["O", 0.0921, 0.5209, 0.873], ["N", 0.5565, 0.5133, 0.6391], ["N", 0.6612, 0.3676, 0.9297], ["O", 0.2067, 0.3781, 0.0516], ["Mg", 0.8699, 0.4441, 0.5874], ["O", 0.9443, 0.2503, 0.8565], ["Al", 0.7943, 0.7482, 0.8981], ["Al", 0.9465, 0.1407, 0.9714], ["Al", 0.2246, 0.6003, 0.8412], ["Mg", 0.6204, 0.8717, 0.7862], ["O", 0.7693, 0.9112, 0.8679], ["N", 0.8173, 0.1004, 0.0561], ["O", 0.419, 0.3192, 0.8363], ["Al", 0.7331, 0.4075, 0.3172], ["Mg", 0.6016, 0.963, 0.2379], ["O", 0.1976, 0.7487, 0.882], ["Al", 0.5483, 0.597, 0.2472], ["O", 0.0955, 0.2487, 0.4638], ["O", 0.9291, 0.6884, 0.8619], ["Al", 0.3095, 0.2493, 0.7442], ["O", 0.627, 0.9227, 0.0705], ["O", 0.3834, 0.7497, 0.7354], ["O", 0.9139, 0.8643, 0.673], ["Al", 0.4437, 0.8224, 0.3682], ["Mg", 0.9727, 0.3266, 0.3724], ["O", 0.1763, 0.8723, 0.0882], ["Al", 0.7219, 0.1663, 0.6458], ["O", 0.2382, 0.9627, 0.8586], ["N", 0.3922, 0.7148, 0.4858], ["Mg", 0.2565, 0.3125, 0.4549], ["O", 0.0004, 0.8567, 0.2202], ["Mg", 0.9532, 0.0265, 0.5537], ["Mg", 0.5799, 0.7576, 0.0697], ["Mg", 0.6964, 0.2383, 0.0685], ["Al", 0.3228, 0.897, 0.1326], ["Mg", 0.3405, 0.0759, 0.3219], ["Mg", 0.8283, 0.3759, 0.8625], ["O", 0.834, 0.4971, 0.7435], ["Al", 0.2871, 0.7367, 0.6127], ["O", 0.6682, 0.0965, 0.5187], ["O", 0.2022, 0.8589, 0.5782], ["Al", 0.8912, 0.9707, 0.7823], ["Al", 0.4691, 0.3619, 0.3066], ["O", 0.6766, 0.5143, 0.2207], ["O", 0.205, 0.032, 0.4195], ["O", 0.1487, 0.648, 0.6388], ["Mg", 0.5421, 0.7375, 0.6006], ["O", 0.771, 0.9265, 0.2892], ["N", 0.454, 0.3263, 0.154], ["O", 0.2451, 0.3262, 0.629], ["O", 0.7127, 0.7329, 0.732], ["O", 0.5557, 0.914, 0.6379], ["Mg", 0.2759, 0.6145, 0.3516]]}, "structure_after_r2scan": {"lattice_angstrom": [[11.504, 0.068, 0.024], [0.068, 11.204, 0.035], [0.024, 0.035, 11.445]], "sites_fractional": [["O", 0.1237, 0.6999, 0.3419], ["O", 0.2514, 0.4925, 0.4677], ["Al", 0.6327, 0.3976, 0.5509], ["O", 0.8204, 0.8024, 0.049], ["O", 0.0886, 0.0804, 0.663], ["Al", 0.1251, 0.8856, 0.9504], ["O", 0.3154, 0.8552, 0.2874], ["Mg", 0.1693, 0.8633, 0.4039], ["O", 0.8497, 0.4469, 0.4113], ["Al", 0.6173, 0.9453, 0.506], ["O", 0.4385, 0.5223, 0.3339], ["Al", 0.1391, 0.2794, 0.1611], ["O", 0.4938, 0.6023, 0.101], ["Al", 0.8118, 0.7593, 0.6072], ["O", 0.6052, 0.1692, 0.7487], ["Al", 0.0034, 0.5893, 0.9606], ["O", 0.9335, 0.451, 0.9849], ["Mg", 0.6301, 0.5041, 0.0422], ["Al", 0.9255, 0.941, 0.3287], ["O", 0.6125, 0.1404, 0.2248], ["Al", 0.3587, 0.6588, 0.0467], ["Al", 0.906, 0.7422, 0.1602], ["Al", 0.1271, 0.0776, 0.8134], ["Al", 0.3438, 0.8531, 0.8685], ["O", 0.6674, 0.6585, 0.9415], ["N", 0.5021, 0.9785, 0.3951], ["Al", 0.5641, 0.26, 0.8684], ["O", 0.7506, 0.3153, 0.6069], ["N", 0.9441, 0.1036, 0.3501], ["Mg", 0.9895, 0.5777, 0.7283], ["Al", 0.4866, 0.1807, 0.137], ["N", 0.5712, 0.7599, 0.2743], ["O", 0.0326, 0.2236, 0.0652], ["O", 0.396, 0.2455, 0.3807], ["O", 0.5416, 0.1611, 0.9905], ["N", 0.3992, 0.8171, 0.0236], ["Mg", 0.3633, 0.3934, 0.0122], ["O", 0.4745, 0.9406, 0.8423], ["Mg", 0.9556, 0.6059, 0.3864], ["Al", 0.7653, 0.9524, 0.0243], ["Mg", 0.8046, 0.1255, 0.2358], ["Mg", 0.4162, 0.5337, 0.5209], ["N", 0.6061, 0.3529, 0.4017], ["Mg", 0.0841, 0.3434, 0.9229], ["Mg", 0.9293, 0.3669, 0.1303], ["Mg", 0.4911, 0.9934, 0.9961], ["Al", 0.1896, 0.4853, 0.6114], ["N", 0.7057, 0.8013, 0.4951], ["O", 0.9183, 0.6499, 0.5616], ["O", 0.8428, 0.0801, 0.6862], ["O", 0.3129, 0.5339, 0.6943], ["O", 0.7935, 0.3065, 0.2118], ["O", 0.2574, 0.6414, 0.164], ["Mg", 0.0457, 0.7799, 0.5884], ["Al", 0.1017, 0.129, 0.3627], ["Mg", 0.5642, 0.1652, 0.4017], ["O", 0.995, 0.8876, 0.4563], ["O", 0.1831, 0.2243, 0.8286], ["O", 0.1996, 0.169, 0.2488], ["O", 0.3466, 0.1154, 0.6747], ["Mg", 0.0834, 0.2615, 0.6429], ["N", 0.0077, 0.9953, 0.8954], ["Mg", 0.688, 0.5523, 0.7768], ["O", 0.8376, 0.6895, 0.2883], ["Mg", 0.4903, 0.0449, 0.7073], ["Al", 0.1245, 0.7518, 0.1866], ["Mg", 0.1379, 0.5138, 0.1525], ["N", 0.0269, 0.6522, 0.104], ["Mg", 0.4452, 0.489, 0.7796], ["Mg", 0.2346, 0.0233, 0.5893], ["N", 0.0575, 0.3918, 0.2478], ["Al", 0.7212, 0.7791, 0.3392], ["O", 0.3496, 0.5588, 0.9243], ["O", 0.0419, 0.4345, 0.6255], ["O", 0.4011, 0.0427, 0.1479], ["O", 0.1112, 0.5273, 0.86], ["N", 0.5637, 0.5163, 0.6363], ["N", 0.6633, 0.3737, 0.9222], ["O", 0.2039, 0.377, 0.055], ["Mg", 0.8732, 0.4485, 0.5852], ["O", 0.948, 0.2404, 0.8542], ["Al", 0.7934, 0.7414, 0.9002], ["Al", 0.9452, 0.1362, 0.9739], ["Al", 0.2357, 0.6218, 0.8167], ["Mg", 0.6151, 0.8572, 0.789], ["O", 0.7655, 0.9066, 0.8665], ["N", 0.8132, 0.1003, 0.0537], ["O", 0.4184, 0.3193, 0.8338], ["Al", 0.7305, 0.4093, 0.3134], ["Mg", 0.5994, 0.9625, 0.2391], ["O", 0.1908, 0.7516, 0.9012], ["Al", 0.5424, 0.6011, 0.2486], ["O", 0.0915, 0.2463, 0.4674], ["O", 0.9289, 0.6847, 0.8632], ["Al", 0.3096, 0.2486, 0.7431], ["O", 0.6238, 0.9245, 0.071], ["O", 0.3548, 0.7465, 0.7549], ["O", 0.915, 0.8611, 0.6732], ["Al", 0.4463, 0.8247, 0.3742], ["Mg", 0.9624, 0.3134, 0.371], ["O", 0.1755, 0.882, 0.099], ["Al", 0.7226, 0.1664, 0.6473], ["O", 0.234, 0.9726, 0.8693], ["N", 0.3993, 0.716, 0.4926], ["Mg", 0.248, 0.3161, 0.4468], ["O", 0.9945, 0.8566, 0.2191], ["Mg", 0.9535, 0.0261, 0.5582], ["Mg", 0.5743, 0.7592, 0.07], ["Mg", 0.6946, 0.2401, 0.0665], ["Al", 0.3222, 0.9012, 0.1386], ["Mg", 0.3425, 0.0769, 0.3268], ["Mg", 0.8364, 0.3719, 0.8625], ["O", 0.8396, 0.4932, 0.7434], ["Al", 0.2924, 0.7356, 0.6148], ["O", 0.666, 0.0941, 0.5243], ["O", 0.2024, 0.8552, 0.5759], ["Al", 0.8892, 0.9667, 0.7847], ["Al", 0.4707, 0.3661, 0.3046], ["O", 0.669, 0.5161, 0.2173], ["O", 0.2068, 0.0326, 0.4238], ["O", 0.1481, 0.6506, 0.6577], ["Mg", 0.5641, 0.7189, 0.5883], ["O", 0.7712, 0.9292, 0.2897], ["N", 0.4623, 0.3373, 0.1484], ["O", 0.2471, 0.3275, 0.6263], ["O", 0.7167, 0.7242, 0.7295], ["O", 0.555, 0.9007, 0.6387], ["Mg", 0.2802, 0.6182, 0.3476]]}, "run_times": ["r²SCAN and HSE06 on the channel in our DFT code, 2 runs (3 to 12 atoms): 22 to 28 s each on 16 vCPUs (AMD EPYC, Intel Xeon).", "melt, quench and vibrations of the glass with PET-MAD, 6 runs (128 atoms): 2,380 to 2,779 s each on 4 vCPUs (AMD EPYC).", "r²SCAN relaxation of the glass in our DFT code, 6 runs (128 atoms): 133 to 356 s each on 16 vCPUs (AMD EPYC).", "levels of the glass in our DFT code, once with HSE06 and twice with dielectric-dependent PBE0, 6 runs (128 atoms): 205 to 365 s each on 16 vCPUs (AMD EPYC, Intel Xeon).", "melt and quench of the film with PET-MAD, 16 runs (157 atoms): 1,321 to 4,149 s each on 4 vCPUs (AMD EPYC, Intel Xeon).", "relaxation of the sheet on the film with PET-MAD and D3, 16 runs (193 atoms): 454 to 934 s each on 4 vCPUs (AMD EPYC, Intel Xeon).", "r²SCAN+rVV10 relaxation of the stack in our DFT code, 16 runs (193 atoms): 60 to 250 s each on 16 vCPUs (AMD EPYC, Intel Xeon)."]}